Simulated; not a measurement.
{"formula": "SrGe", "space_group": "Cmcm", "property": "core-level shift in X-ray photoemission", "of": {"line": "Sr 3d", "reference": "strontium, in space group 225"}, "method": {"name": "r²SCAN without spin–orbit coupling, with a core electron lifted to the Fermi level on one atom in a supercell of 32 atoms, and the valence electrons relaxed (ΔSCF). Our own script subtracts the reference crystal's result", "program": "VASP 6.6.1", "known_error": "In our tests on 43 lines of metals it missed the measured shifts by 0.3 eV on average, and Pd's and Pt's in intermetallics were about 0.6 too high."}, "notes": ["A positive shift is a higher binding energy than the reference's. The initial-state part is from the level's depth in the ground state, and the screening part is positive where the hole is screened less well than in the reference. Satellites, vibrations and surfaces are left out.", "The level's depth is from the crystal's own cell, and the screening part from two runs of the supercell with the same settings, with the hole and without. There the hole's atom is a species of its own, and the others may have softer PAW files.", "The reference was calculated at its measured structure."], "caution": "The crystal's structure or ground state is in some doubt; see the notes after the results.", "structure": {"cell": {"a": 4.829, "b": 11.385, "c": 4.19}, "sites": [["Sr", "4c", 0, 0.1364, 0.25], ["Ge", "4c", 0, 0.4297, 0.25]], "relaxed_in": "r²SCAN", "starting_structure": "a measured one from the Crystallography Open Database"}, "values": {"binding_energy_from_the_fermi_level_eV": 133.45, "binding_energy_shift_eV": -0.75, "initial_state_part_eV": -0.84, "screening_part_eV": 0.09, "counted_from": "the Fermi level", "reference_counted_from": "the Fermi level"}, "ground_state": {"method": "r²SCAN", "program": "our DFT code", "energy_above_hull_meV_per_atom": 0, "magnetic_order": "none"}, "notes_on_the_results": {"notes": ["The remaining notes are on the crystal's structure and ground state.", "Learned potentials relaxed some other structures of this formula and put them higher, and DFT didn't calculate them, so one may still be lower."]}, "run_times": {"this_property": ["VASP, r²SCAN ground state with its core levels, 2 runs: 19 s (1 atom, 16×16×16 k-mesh) and 1.9 min (4 atoms, 1,920 k-points) on 16 vCPUs (AMD EPYC).", "VASP, r²SCAN ΔSCF core-level binding energy from a ground state and a core-hole run, 2 runs: 9.5 min (32 atoms, 36 k-points) and 13 min (27 atoms, 16 k-points) on 16 vCPUs.", "Together these used 6.6 vCPU-hours.", "Its runs, timed or not, include those on its reference."]}}